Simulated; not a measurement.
{"formula": "GaN", "space_group": "F-43m", "property": "point defect", "of": {"defect": "Zn on Ga's site"}, "method": {"name": "HSE06 supercell at one k-point, with the atoms held where r²SCAN left them after a search in PBEsol, and corrected for its size", "program": "VASP 6.6.1, with our DFT code for the band gap and the permittivities, and pydefect 0.10.1 for the correction", "known_error": "Only two deep acceptors' levels were checked, which were 0.06 and 0.13 eV deeper than measured."}, "notes": ["Charges from +1 to −1 were calculated, in a supercell of 54 atoms whose images lie 9.5 Å apart. There, at one mean-value k-point, away from Γ, VASP relaxed seven defect structures with PBEsol, and then, with r²SCAN, the best at each charge that the defect held. A relaxation stops, often at its first step in the second functional, once it is predicted to gain under 4 meV more in the first or 8 meV in the second, and that gain is counted. One that runs out of steps may have up to 50 meV left. The size correction (after Kumagai and Oba) uses a static permittivity of 9.9.", "The remaining notes are on the crystal's structure and ground state.", "The gap in r²SCAN is typically 20 to 30% too narrow, by our tests."], "caution": "Some of these results are doubtful; see the notes after them.", "structure": {"cell": {"a": 4.498}, "sites": [["Ga", "4a", 0, 0, 0], ["N", "4c", 0.25, 0.25, 0.25]], "relaxed_in": "r²SCAN", "starting_structure": "a calculated one from the Open Quantum Materials Database"}, "values": {"stable_charges": null, "transition_levels": null}, "ground_state": {"method": "r²SCAN", "program": "our DFT code", "energy_above_hull_meV_per_atom": 7, "magnetic_order": "none"}, "notes_on_the_results": {"notes": ["VASP then ran HSE06 on two of the defect's structures and on the perfect cell, with the atoms held. Those are the states that were stable in r²SCAN or might become so, and the hybrid hasn't tested any other charge. The valence-band top is the perfect cell's highest level, moved by r²SCAN's step from its k-point to the true top, and the gap of 3.0 eV is HSE06's by our DFT code.", "Its levels in HSE06 aren't settled, since at a charge of 0 a carrier has a wide orbital, which in so small a cell gains up to 0.2 eV too much by exchange with itself.", "Counting from the valence-band top, the study from r²SCAN's energies, in the same gap, has (0/−1) not settled.", "These further numbers aren't settled. By HSE06's own states, at 0 and −1, (0/−1) lies 0.64 eV above the valence-band top. The energy of a hole in a wide orbital depends on the cell. At its one k-point, the perfect crystal's highest filled level lies 0.10 eV below the valence-band top, and the hole gains up to 0.21 eV by exchange with itself.", "The remaining notes are on the crystal's structure and ground state.", "The crystal lies 7 meV per atom above another structure of this formula, one from the Materials Project in space group P6_3mc."]}, "run_times": {"this_property": ["Our DFT code, r²SCAN single point (2 atoms, 7×7×7 k-mesh): 3 s on 4 vCPUs (Intel Xeon 6975P-C).", "Our DFT code, HSE06 single point (2 atoms, 7×7×7 k-mesh): 2 s on 16 vCPUs (AMD EPYC).", "Our DFT code, r²SCAN single point with band energies (2 atoms, 9×9×9 k-mesh, bands at 4 k-points): 5 s on 4 vCPUs (AMD EPYC).", "Our DFT code, r²SCAN DFPT Γ-point phonons, permittivity and Born charges with their ground state (2 atoms, 9×9×9 k-mesh, 9×9×9 k-mesh for the density and further k-points of its own for the field's response): 14 s on 4 vCPUs (Intel Xeon Platinum 8124M).", "pydefect, finite-size charge corrections, 11 runs: 1 to 2 s each on 4 vCPUs (AMD EPYC), summing to 18 s.", "Its runs, timed or not, include those on the perfect crystal, and the semilocal search for the defect's structures."]}}